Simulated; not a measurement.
{"formula": "RbCuRuCl6", "space_group": "C2", "property": "effective masses", "method": {"name": "r²SCAN+rVV10 without spin–orbit coupling or phonons, as the bare bands' conductivity masses, averaged over each edge's carriers at 300 K", "program": "The DFT code and BoltzTraP2 26.3.1"}, "notes": ["A carrier's mass is the harmonic mean over directions.", "The distance to the next band is the least at one k-point, among the states within 0.1 eV of the edge.", "A density-of-states mass is that of one band with both spins which would hold as many carriers.", "The moments are held in their order, which a real crystal may have lost at 300 K. Another order, even of nearly the same energy, can halve or double a heavy mass.", "Coordinates of k are in the reciprocal axes of the conventional cell.", "The remaining notes are on the crystal's structure and ground state.", "r²SCAN binds monovalent Cu in halides too weakly against divalent Cu and the metal, by 0.3 to 0.5 eV for each Cu atom in our tests against measurement. So it makes the real CuCl, CuBr and CuI unstable, and halides with less Cu too stable.", "Without a U, the gap in r²SCAN+rVV10 of a compound with moments on an open d shell can be several times too narrow.", "r²SCAN+rVV10 can choose the wrong magnetic order, or give one to a crystal that really has none."], "caution": "Some of these results are doubtful; see the notes after them.", "values": {"electron_mass_mₑ": 18, "electron_masses_by_direction_mₑ": {"along [101]": 12, "at 7° from [10−1]": 23, "along b": 26}, "electron_density_of_states_mass_mₑ": 7.9, "effective_density_of_conduction_states_at_300_K_per_cm3": 5.6e+20, "conduction_bottom_at": "zone-boundary point k = (0, 1, 0.5)", "distance_to_the_next_conduction_band_of_its_spin_eV": 0.11, "distance_to_the_conduction_bottom_of_the_other_spin_eV": 1.54, "hole_mass_mₑ": 7.9, "hole_masses_by_direction_mₑ": {"at 2° from a": 3.7, "along b": 12, "at 2° from the normal to the ab plane": 41}, "hole_density_of_states_mass_mₑ": 8.6, "effective_density_of_valence_states_at_300_K_per_cm3": 6.3e+20, "valence_top_at": "near k = (0.29, 1, −0.01)", "distance_to_the_next_valence_band_of_its_spin_eV": 0.02, "distance_to_the_valence_top_of_the_other_spin_eV": 0.3}, "structure": {"cell": {"a": 6.424, "b": 10.431, "c": 7.266, "beta": 92.86}, "sites": [["Rb", "2a", 0, 0, 0], ["Cu", "2b", 0, 0.3054, 0.5], ["Ru", "2b", 0, 0.6454, 0.5], ["Cl", "4c", 0.1334, 0.4719, 0.6867], ["Cl", "4c", 0.1587, 0.7892, 0.7044], ["Cl", "4c", 0.1926, 0.1524, 0.6647]], "relaxed_in": "r²SCAN+rVV10", "starting_structure": "a calculated one from the Alexandria database"}, "ground_state": {"method": "r²SCAN+rVV10", "program": "dft", "energy_above_hull_meV_per_atom": 47, "magnetic_order": "ferromagnetic", "kind_of_order_is_decided_in_this_method": false}, "notes_on_the_results": {"notes": ["HSE06 puts the valence top at zone-boundary point k = (0, 1, 0), so the holes' masses may differ from these.", "The gap of these bands, 0.45 eV, is well under HSE06's, 1.74, but HSE06 can overstate the gaps of such compounds, so either may be the nearer.", "The remaining notes are on the crystal's structure and ground state.", "The crystal's relaxation began in space group P312 with 9 atoms in the primitive cell, and didn't keep that symmetry.", "The magnetic order is undecided, since an order that lay near or below parallel spins in rougher runs has no final run on this structure.", "The ground state leaves out spin–orbit coupling, which is strong on Ru, and can change or remove the moments, and with them the order and any gap."], "on_the_method": {"known_error": "We have no test on magnets or on bands as narrow as its electrons' and holes', whose masses depend strongly on the functional, and whose real carriers often hop as small polarons."}}, "run_times": {"this_property": ["r²SCAN+rVV10 single point with band energies, 6 runs (9 atoms, 180 k-points, spin-polarised): from 7 s (bands at 1 k-point) to 45 s (bands at 320 k-points) on 16 vCPUs, summing to 2.8 min.", "BoltzTraP2, band interpolation and Boltzmann transport (9 atoms, 6 bands, 363 irreducible k-points): 6 s on 4 vCPUs (AMD EPYC).", "Together these used 45 vCPU-minutes."]}}